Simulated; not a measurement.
{"formula": "LaAs2", "space_group": "P2_1/c", "property": "point defect", "of": {"defect": "S on As's site", "site": ["As", "4e", 0.4649, 0.15, 0.6704]}, "method": {"name": "HSE06 supercell at one k-point, with the atoms held where r²SCAN+rVV10 left them after a search in PBEsol, and corrected for its size", "program": "VASP 6.6.1, with our DFT code for the band gap and the permittivities, our DFT code for the step to the valence-band top, and pydefect 0.10.1 for the correction", "known_error": "Twenty donors' levels were 0.13 eV from measured ones on average, but the eight deeper than 0.1 eV were 0.3 off and the worst 1.2. Any check of this hybrid's levels against measurement, here or in the notes, used r²SCAN's step from the supercell's highest filled level to the valence-band top. None was repeated with the hybrid's own step, which is used here. That step is calculated in our DFT code, and is taken to be the same in VASP."}, "notes": ["Charges from +1 to −1 were calculated, in a supercell of 48 atoms whose images lie 11.0 Å apart. There, at one mean-value k-point, away from Γ, VASP relaxed eleven defect structures with PBEsol, and then, with r²SCAN+rVV10, the best at each charge that the defect held. A relaxation stops, often at its first step in the second functional, once it is predicted to gain under 4 meV more in the first or 8 meV in the second, and that gain is counted. One that runs out of steps may have up to 50 meV left. The size correction (after Kumagai and Oba) uses a static permittivity of 19 to 27 by axis. Of two sites it is on the one that is lowest at a charge of +1, by 0.53 eV in PBEsol. Its other charges were started only there, and on another site its levels may differ.", "Only the nearest neighbours are listed, so longer bonds may be left out."], "caution": "Some of these results are doubtful; see the notes after them.", "values": {"host_band_gap_eV": 0.4, "stable_charges": [1, -1], "further_charges_may_be_stable": true, "transition_levels": [{"charges": "+1/-1", "above_valence_band_eV": 0.13, "below_conduction_band_eV": 0.27}]}, "structure": {"cell": {"a": 4.24, "b": 6.935, "c": 10.683, "beta": 106.6}, "sites": [["La", "4e", 0.0877, 0.1847, 0.361], ["As", "4e", 0.284, 0.6228, 0.4506], ["As", "4e", 0.4649, 0.15, 0.6704]], "relaxed_in": "r²SCAN+rVV10", "starting_structure": "a calculated one from the Materials Project"}, "ground_state": {"method": "r²SCAN+rVV10", "program": "our DFT code", "energy_above_hull_meV_per_atom": 0, "magnetic_order": "none"}, "notes_on_the_results": {"notes": ["VASP then ran HSE06 on three of the defect's structures and on the perfect cell, with the atoms held. Those are the states that were stable in r²SCAN or might become so, and the hybrid hasn't tested any other charge. The valence-band top is the perfect cell's highest level, moved by HSE06's own step from its k-point to the true top, and the gap of 0.4 eV is HSE06's by our DFT code. The step from the perfect cell's highest filled level to the valence-band top is 0.55 eV, by two HSE06 runs in our DFT code on r²SCAN+rVV10's structures: the perfect supercell at its one k-point, and the crystal's own cell on a k-mesh. Having only one k-point shifts that level, usually downwards through the exact exchange, and counting the step from it cancels that error.", "As the Fermi level rises through the gap, the defect's charge goes from +1 to −1. (+1/−1) lies 0.13 eV above the valence-band top and 0.27 eV below the conduction-band bottom. It takes more than one electron at once, but there the charge 0 lies 0.03 eV higher, so near that a negative U isn't shown.", "Counting from the valence-band top, the study from r²SCAN+rVV10's energies, in the same gap, has (+1/−1) at 0.06 eV.", "At a charge of +1, it has 1 As at 2.38 Å, where As had 1 As at 2.46 Å. At a charge of −1, it has 5 La at 2.94 to 3.17 Å and 3 As at 3.25 to 3.57 Å, where As had 2 As at 2.46 to 3.45 Å and 4 La at 3.06 to 3.24 Å, and lies 0.4 Å off the site.", "Much of the conduction-band bottom lies on La, whose 4f levels r²SCAN+rVV10 misplaces, so the defect's levels are less sure than usual.", "The remaining notes are on the crystal's structure and ground state.", "In r²SCAN+rVV10, a gap as narrow as this crystal's is often half the real one, or less."]}, "run_times": {"this_property": ["Our DFT code, r²SCAN single point, 2 runs (12 atoms): 11 s (36 k-points) and 24 s (126 k-points) on 4 vCPUs (AMD EPYC).", "Our DFT code, r²SCAN single point with band energies, 2 runs (12 atoms, 72 k-points): 12 s (bands at 47 k-points) and 20 s (bands at 157 k-points) on 16 vCPUs (AMD EPYC).", "Our DFT code, r²SCAN single point with band energies (12 atoms, 72 k-points, bands at 10 k-points): 15 s on 4 vCPUs (AMD EPYC).", "Our DFT code, HSE06 single point with band energies (12 atoms, 48 k-points, bands at 7 k-points): 5.4 min on 16 vCPUs (Intel Xeon).", "Our DFT code, r²SCAN single point with band energies (12 atoms, 72 k-points, bands at 4 k-points): 26 s on 4 vCPUs (Intel Xeon).", "Our DFT code, r²SCAN DFPT Γ-point phonons, permittivity and Born charges with their ground state (12 atoms, 72 k-points, further k-points of its own for the field's response): 2.4 min on 16 vCPUs (Intel Xeon).", "pydefect, finite-size charge corrections, 12 runs: 1 to 2 s each on 4 vCPUs (AMD EPYC), summing to 23 s.", "Our DFT code, HSE06 single point of the perfect supercell for the step to the valence-band top (48 atoms, 1 k-point): 14 s on 16 vCPUs (Intel Xeon).", "Our DFT code, HSE06 single point with band edges for the step to the valence-band top (12 atoms, 72 k-points): 28 s on 16 vCPUs (Intel Xeon).", "Its runs, timed or not, include those on the perfect crystal, and the semilocal search for the defect's structures."]}}